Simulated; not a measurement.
{"formula": "BaTm2CoO5", "space_group": "Pnma", "property": "electric field gradients and quadrupole couplings", "method": {"name": "r²SCAN+U (U = 2.3 eV on Co)", "program": "our DFT code", "known_error": "In our tests on 74 crystals, none a known magnet or with a U, 83 quadrupole couplings lay typically 10% from the measured ones, but small ones can be far off, and in four salts with nearly degenerate d orbitals Fe's Mössbauer splittings were mostly 1.6 to 3 times too large."}, "notes": ["The gradients are for atoms at rest. Vzz is the tensor's principal value of largest size. A coupling is the size of eQVzz/h, for the isotope's tabulated quadrupole moment Q (Stone, IAEA, INDC(NDS)-0833, 2021). A site's number counts its element's sites in the structure's order.", "The gradients are those of the magnetic state, whose order, uneven filling of the orbitals or slight distortion can give a site a gradient or an asymmetry that the structure's symmetry forbids. Where it makes a site's atoms differ, the largest is given. An NQR line leaves out the hyperfine field of that order, which would split it.", "Any hyperfine field from the 4f moments of Tm is left out.", "The remaining notes are on the crystal's structure and ground state.", "Tm is calculated as trivalent, with its 4f electrons held in the core, so their moment and levels are left out. Its PAW file is pslibrary's, regenerated with an added f projector that was set by agreement with VASP.", "Tm's empty 4f level may really lie below the conduction band, and narrow the gap.", "In our tests on oxides, the gap in r²SCAN with a U missed measured ones by 0.5 eV on average, and was about as often too wide as too narrow.", "r²SCAN+U can choose the wrong magnetic order, or give one to a crystal that really has none."], "caution": "Some of these results are doubtful; see the notes after them.", "values": {"sites": {"Ba": {"Vzz_1e21_V_per_m2": 10.3, "asymmetry": 0.18, "isotope": "137Ba", "quadrupole_coupling_size_MHz": 58.8, "highest_NQR_line_MHz": 29.5}, "Tm1": {"Vzz_1e21_V_per_m2": null}, "Tm2": {"Vzz_1e21_V_per_m2": null}, "Co": {"Vzz_1e21_V_per_m2": 10.1, "asymmetry": 0.51, "Vzz_axis": "at 14° to its shortest bond (to O)", "isotope": "59Co", "quadrupole_coupling_size_MHz": 103, "highest_NQR_line_MHz": 21.4}, "O1": {"Vzz_1e21_V_per_m2": 3.02, "asymmetry": 0.52, "isotope": "17O", "quadrupole_coupling_size_MHz": 1.87, "highest_NQR_line_MHz": 0.535}, "O2": {"Vzz_1e21_V_per_m2": -2.29, "asymmetry": 0.98, "isotope": "17O", "quadrupole_coupling_size_MHz": 1.41, "highest_NQR_line_MHz": 0.376}, "O3": {"Vzz_1e21_V_per_m2": 2.04, "asymmetry": 0.65, "isotope": "17O", "quadrupole_coupling_size_MHz": 1.26, "highest_NQR_line_MHz": 0.354}}}, "structure": {"cell": {"a": 12.129, "b": 5.65, "c": 6.971}, "sites": [["Ba", "4c", 0.0997, 0.25, 0.0794], ["Tm", "4c", 0.2084, 0.25, 0.6215], ["Tm", "4c", 0.4257, 0.25, 0.9021], ["Co", "4c", 0.3467, 0.25, 0.307], ["O", "4c", 0.3968, 0.25, 0.5797], ["O", "8d", 0.0655, 0.5013, 0.6651], ["O", "8d", 0.2246, 0.5003, 0.3639]], "relaxed_in": "r²SCAN+U (U = 2.3 eV on Co)", "starting_structure": "a calculated one from the Materials Project"}, "ground_state": {"method": "r²SCAN+U", "program": "our DFT code", "energy_above_hull_meV_per_atom": 0, "magnetic_order_without_4f_moments": "antiferromagnetic"}, "notes_on_the_results": {"notes": ["In 10²¹ V/m², Vzz comes out as +7.1 (asymmetry 0.94) at Tm1 and −2.01 (asymmetry 0.55) at Tm2. That isn't given as a value, since the 4f electrons are frozen as a round shell, which leaves out their own gradient.", "By Löwdin's projections, Co's d orbitals hold 7.25 electrons, and dxy + dx²−y² − (dxz + dyz)/2 − dz² is +0.20, with z along the axis of Vzz. These counts move charge from anions to cations, so they compare only between sites with like neighbours, and to about 0.03 electron. A positive imbalance makes Vzz more positive, but uneven p orbitals, which aren't counted, often outweigh it.", "Where the asymmetry is near 1, Vzz's sign and axis say little.", "The remaining notes are on the crystal's structure and ground state.", "Learned potentials relaxed some other structures of this formula and put them higher, and DFT didn't calculate them, so one may still be lower.", "The electrons with a U may settle in several states, and this is the lowest that a search found in this cell."]}, "run_times": {"this_property": ["Our DFT code, r²SCAN+U single point with electric field gradients (72 atoms, 48 k-points, spin-polarised): 3.2 min on 16 vCPUs (AMD EPYC).", "Our DFT code, r²SCAN+U single point (72 atoms, 48 k-points, spin-polarised): 4.9 min on 16 vCPUs (AMD EPYC).", "Together these used 2.2 vCPU-hours."]}}